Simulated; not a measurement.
{"formula": "TiFe6Si5", "space_group": "Immm", "property": "optical response and colour of a metal", "method": {"name": "r²SCAN", "program": "dft", "known_error": "In our tests on 21 metals, its reflectance near 633 nm missed the measured one by 4 percentage points in the median, but by 19 to 28 in copper, TiN and AuAl₂, and in an earlier test by 38 in VN."}, "notes": ["The spectrum is that of independent particles, without local fields or spin–orbit coupling. The free electrons' damping isn't calculated, but taken as 0.1 eV. The transitions between bands are smeared by 0.1 eV, and their lifetimes, which would smooth peaks and dips, are left out.", "A reflectance is a flat surface's at normal incidence, and the colour is that of its mirror reflection in daylight. They and ε are means over polarisations. The film is free-standing and has that mean ε, and the sunlight is AM1.5G. The sphere is far smaller than the wavelength, and a value for a range is a mean over photon energy."], "caution": "Some of these results are doubtful; see the notes after them.", "values": {"unscreened_plasma_energy_of_free_electrons_eV": null, "polarisation_of_plasmon_and_onset": "none, as they are those of the mean ε", "lowest_plasmon_eV": null, "interband_onset_eV": null, "reflectance_percent": {"450 nm": 51, "550 nm": 49, "633 nm": 47, "650 nm": 47}, "permittivity_at_633_nm": {"ε1": 19, "ε2": 16}, "interband_ε2": {"0.5 eV": 18, "0.75 eV": 22, "1 eV": 17, "1.25 eV": 17, "1.5 eV": 16, "2 eV": 17, "3 eV": 24, "5 eV": 9.1}, "colour_CIELAB": {"L*": 75, "a*": 0, "b*": -2, "C*": 2}, "sunlight_absorbed_by_an_opaque_piece_percent": 51, "daylight_through_a_10_nm_film_percent": 21, "width_of_hyperbolic_range_eV": 0.0, "absorption_of_a_small_sphere_in_water_um2_per_um3": {"400 to 700 nm": 7.1, "700 to 1350 nm": 2.9}, "mean_interband_ε2_from_800_to_2500_nm": 18}, "structure": {"cell": {"a": 3.896, "b": 5.516, "c": 11.726}, "sites": [["Ti", "2a", 0, 0, 0], ["Fe", "4h", 0, 0.2399, 0.5], ["Fe", "8l", 0, 0.2552, 0.17], ["Si", "2d", 0.5, 0, 0.5], ["Si", "4i", 0, 0, 0.3319], ["Si", "4j", 0.5, 0, 0.165]], "relaxed_in": "r²SCAN", "starting_structure": "a guess, made by putting other elements into another crystal's structure, and relaxing or resizing it with learned potentials"}, "ground_state": {"method": "r²SCAN", "program": "dft", "energy_above_hull_meV_per_atom": 0, "magnetic_order": "none"}, "notes_on_the_results": {"notes": ["In this method it is a semimetal, whose few free carriers depend on how the Fermi level is smeared. Their plasma energy comes out about 0.7 eV (0.9 along a, 0.4 along b and 0.9 along c), which is too rough to count as a value, and the plasmon gets none either.", "Up to 8 eV, the mean ε₂ of the transitions between bands has local peaks of 23 at 0.7 eV and 25 at 2.9 eV. It is already over 1 at 0.3 eV, the lowest energy that is looked at, so no onset is given.", "Between 0.5 and 5 eV, a small sphere of it in water absorbs with its most prominent peak at 4.12 eV, where its cross-section for each volume is 38 μm² per μm³ and ε is 0.70 + 9.3i. The sphere's plasmon needs ε₁ near −3.5 and a small ε₂.", "From 7.55 eV to 7.86 eV, ε₁ is negative for one polarisation and positive for another, and that is the widest of several such stretches. But to count as hyperbolic it has to be larger in size than ε₂ in both, and no such range is 0.05 eV wide. Within that stretch it comes nearest at 7.73 eV, where ε is −0.74 + 13i along a, 1.7 + 14i along b and −1.6 + 12i along c.", "The remaining notes are on the crystal's structure and ground state.", "The ground state's bands, in r²SCAN, touch or overlap only slightly, and that functional can close a real gap."]}, "run_times": {"this_property": ["r²SCAN single point with independent-particle optics (12 atoms, 480 k-points, 240-point k-mesh for the optics, 142 bands, k·p interpolation between the k-points): 2.1 min on 4 vCPUs (AMD EPYC)."]}}